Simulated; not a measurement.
{"formula": "CsSr2Cr2F11", "space_group": "I4/mmm", "property": "effective masses", "method": {"name": "r²SCAN+U without spin–orbit coupling or phonons, as the bare bands' conductivity masses, averaged over each edge's carriers at 300 K", "program": "The DFT code and BoltzTraP2 26.3.1"}, "notes": ["A carrier's mass is the harmonic mean over directions.", "The distance to the next band is the least at one k-point, among the states within 0.1 eV of the edge.", "The moments are held in their order, which a real crystal may have lost at 300 K. Another order, even of nearly the same energy, can halve or double a heavy mass.", "Values are capped at 50 mₑ. A heavier mass is only rough, and the interpolation's noise can make it far too light.", "These masses can depend strongly on the U, and with the same U two codes differed by a quarter in one of our tests. Real carriers in such a crystal may hop as small polarons, which are left out.", "Coordinates of k are in the reciprocal axes of the conventional cell.", "The remaining notes are on the crystal's structure and ground state.", "In our tests on five chlorides and bromides, the gap in r²SCAN with a U was up to 1.5 eV too narrow. We have tested no fluoride, whose gap may be several eV too narrow.", "r²SCAN+U can choose the wrong magnetic order, or give one to a crystal that really has none."], "caution": "Some of these results are doubtful; see the notes after them.", "values": {"electron_mass_mₑ": 5.0, "electron_masses_by_direction_mₑ": {"in the ab plane": 8.4, "along c": 2.8}, "electron_density_of_states_mass_mₑ": 4.3, "effective_density_of_conduction_states_at_300_K_per_cm3": 2.2e+20, "conduction_bottom_at": "zone-boundary point k = (0, 0, 1)", "distance_to_the_next_conduction_band_of_its_spin_eV": 0.19, "hole_mass_mₑ": "over 50", "hole_masses_by_direction_mₑ": {"in the ab plane": 43, "along c": "over 50"}, "hole_density_of_states_mass_mₑ": 28, "effective_density_of_valence_states_at_300_K_per_cm3": 3.7e+21, "valence_top_at": "zone-boundary point k = (0.5, 0.5, 0.5)", "distance_to_the_next_valence_band_of_its_spin_eV": 0.0}, "structure": {"cell": {"a": 5.815, "c": 14.97}, "sites": [["Cs", "2a", 0, 0, 0], ["Sr", "4d", 0, 0.5, 0.25], ["Cr", "4e", 0, 0, 0.3706], ["F", "2b", 0, 0, 0.5], ["F", "4e", 0, 0, 0.2452], ["F", "16m", 0.2306, 0.2306, 0.3596]], "relaxed_in": "r²SCAN+U (U = 1 eV on Cr)", "starting_structure": "a calculated one, made by putting other elements into a structure from the Materials Project or the Crystallography Open Database and relaxing it with the learned potential PET-OMat"}, "ground_state": {"method": "r²SCAN+U", "program": "dft", "energy_above_hull_meV_per_atom": 2, "magnetic_order": "antiferromagnetic"}, "notes_on_the_results": {"notes": ["Holes, whose edge lies at the zone-boundary point k = (0.5, 0.5, 0.5): 42.8 mₑ in the ab plane and 120 along c, with a harmonic mean of 55. Their density-of-states mass, with all bands and valleys, is 28.0 mₑ. At the edge's own wavevector, the next band of its spin lies 0.06 eV lower. Among the states within 0.1 eV of the edge, that vertical distance falls to zero."], "on_the_method": {"known_error": "We have no test on magnets or on bands as narrow as its electrons' and holes', whose masses depend strongly on the functional and the U, and whose real carriers often hop as small polarons."}}, "run_times": {"this_property": ["r²SCAN+U single point with band energies, 5 runs (16 atoms, 147 k-points, spin-polarised): from 13 s (bands at 27 k-points) to 2.2 min (bands at 320 k-points) on 16 vCPUs, summing to 5.3 min.", "BoltzTraP2, band interpolation and Boltzmann transport (16 atoms, 10 bands, 85 irreducible k-points): 6 s on 4 vCPUs (AMD EPYC).", "Together these used 85 vCPU-minutes."]}}